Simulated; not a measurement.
{"material": "PtIn₂ on Si(001)", "family": "metallic compounds on silicon and germanium", "design": {"semiconductor": "Si", "face": "(001)", "contact": "PtIn2"}, "name": "PtIn₂ on Si(001)", "semiconductor": "Si", "semiconductor_face": "(001)", "contact": "PtIn2", "contact_structure": "relaxed from COD 9009697", "contact_space_group": "Fm-3m", "spin": "none, so any magnetic order is left out", "terminating_element": null, "segregated_element": null, "method": "Periodic cells of alternating semiconductor and contact, each with two interfaces and its own orientation of the contact, which takes the strain. The learned potential PET-MAD chose each cell's endings and arrangement. Our DFT code then relaxed all but the semiconductor's middle in r²SCAN (PAW, 480 eV). A barrier joins r²SCAN's Fermi level to the bulk's HSE06 band edges through the electrostatic potential in that middle, with spin–orbit coupling in the valence edge. It and the interface energy are means of the cell's two interfaces. The interface energy is against the bulk semiconductor and the strained contact, whose strain energy is the learned potential's, at the chemical potentials given, and against the pure element for any added atoms. A relaxation has settled once its forces are under 0.12 eV/Å and the next step promises under 0.03 eV, or once they are under 0.35 eV/Å and two steps have gained under 0.03 eV.", "check_against_measurements": {"summary": "This method failed its comparison with measurements on such contacts. Against published barriers of 12 compound contacts on Si and Ge, half of them sputtered nitrides and most with one reading, it was 0.30 eV off (root mean square). The difference between two contacts was 0.36 eV off, which is worse than the 0.26 eV of predicting none, and had the right sign in only 7 of 18 pairs that differ by 0.2 eV or more. Three of the nitrides, including the worst miss, had an amorphous layer at the interface, which the calculation lacks, but it fails without them too. SiGe and interface energies are unchecked. So these values are this method's, and aren't known to be a real contact's.", "properties": {}}, "notes": ["every interface is clean and at 0 K; the search lets the outer 3 to 4 Å of each crystal mix, which for a reactive metal can take up most or all of the contact, as that may be only 11 Å thick", "the search is short and can miss the lowest arrangement, and the barriers have no image lowering or band bending", "the k-mesh is shifted to leave out the zone's centre, so states at a band's very edge aren't sampled; a negative barrier means that the Fermi level lies in the band, and its size is rough", "VASP supplied the band edges' small steps from the k-mesh to the true extrema, and the spin–orbit shift"], "caution": "Some of these results are doubtful; see the notes after them.", "electron_barrier_eV": 0.73, "hole_barrier_eV": 0.39, "hse06_band_gap_eV": 1.12, "interface_energy_J_per_m2": 0.62, "values_are": "means over the cells", "cells_without_a_result": 0, "barrier_standard_error_eV": 0.1, "barrier_standard_error_is": "from the 0.14 eV by which such a contact's cells usually scatter", "chemical_potentials_against_the_elements_eV": {"Si": 0.0, "Pt": -0.91, "In": -0.46}, "cells": [{"contact_face": "(111)", "contact_strains_percent": [1.9, -1.9], "area_angstrom2": 88.8, "formula": "In31Pt21Si99", "electron_barrier_eV": 0.71, "hole_barrier_eV": 0.41, "interface_energy_J_per_m2": 0.59, "rough_electron_barriers_at_the_semiconductors_upper_and_lower_faces_from_the_field_in_its_middle_eV": [0.8, 0.62], "k_mesh": [4, 2, 1], "largest_force_eV_per_angstrom": 0.078, "relaxation_settled": true, "thickest_mixed_layer_angstrom": 0.4, "contact_atoms": 52, "contact_atoms_over_3.6_angstrom_from_the_semiconductors": 30, "structure_from_the_learned_potential": {"lattice_angstrom": [[-7.693, 0.0, 0.0], [-3.846, -11.539, 0.0], [2.29, 1.13, 34.773]], "species": ["In", "In", "In", "In", "In", "In", "In", "In", "In", "In", "Pt", "Pt", "Pt", "Pt", "Pt", "Si", "Si", "Si", "In", "Si", "Si", "Si", "Si", "Si", "Si", "Si", "Si", "Si", "Si", "Si", "Si", "Si", "Si", "Si", "Si", "Si", "Si", "Si", "Si", "Si", "Si", "Si", "Si", "Si", "Si", "Si", "Si", "Si", "Si", "Si", "Si", "Si", "Si", "Si", "Si", "Si", "Si", "Si", "Si", "Si", "Si", "Si", "Si", "Si", "Si", "Si", "Si", "Si", "Si", "Si", "Si", "Si", "Si", "Si", "Si", "Si", "Si", "Si", "Si", "Si", "Si", "Si", "Si", "Si", "Si", "Si", "Si", "Si", "Si", "Si", "Si", "Si", "Si", "Si", "Si", "Si", "Si", "Si", "Si", "Si", "Si", "Si", "Si", "Si", "Si", "Si", "Si", "Si", "Si", "Si", "Si", "Si", "Si", "Pt", "Si", "Si", "Pt", "Pt", "Pt", "Pt", "Pt", "In", "In", "In", "In", "In", "In", "In", "In", "In", "In", "Pt", "Pt", "Pt", "Pt", "Pt", "In", "In", "In", "In", "In", "In", "In", "In", "In", "In", "Pt", "Pt", "Pt", "Pt", "Pt"], "cartesian_positions_angstrom": [[-9.318, -9.976, -14.061], [-9.328, -5.314, -14.05], [-5.434, -7.702, -14.068], [-5.554, -3.05, -14.027], [-1.667, -0.785, -14.023], [-6.609, -5.418, -12.293], [-6.632, -10.028, -12.288], [-6.751, -0.702, -12.274], [-3.087, -3.082, -12.188], [-2.668, -7.592, -12.201], [-9.38, -9.974, -11.242], [-5.24, -7.712, -11.29], [-9.268, -5.194, -11.222], [-1.547, -0.824, -11.147], [-5.694, -3.064, -11.073], [-8.104, -3.006, -10.88], [-4.147, -9.895, -10.6], [-4.146, -5.517, -10.508], [-4.193, -0.787, -10.447], [-7.649, -8.838, -9.977], [-7.666, -6.492, -9.942], [-9.804, -9.661, -8.886], [-2.132, -5.688, -8.896], [-6.328, -2.094, -8.841], [-1.146, -1.826, -8.85], [-5.699, -9.552, -8.817], [-5.757, -5.788, -8.766], [-9.685, -7.678, -7.58], [-5.78, -0.065, -7.565], [-1.908, -3.758, -7.563], [-5.691, -11.518, -7.497], [-5.835, -3.866, -7.412], [-5.688, -7.687, -7.403], [-7.716, -7.69, -6.169], [-7.749, -3.864, -6.089], [-3.802, -7.692, -6.073], [-3.834, -3.813, -6.156], [-3.831, -0.031, -6.18], [0.043, 0.013, -6.103], [-7.693, -5.77, -4.76], [-7.693, -1.923, -4.76], [-3.846, -5.77, -4.76], [-3.846, -1.923, -4.76], [-7.693, -9.616, -4.76], [-3.846, -9.616, -4.76], [-5.77, -9.616, -3.4], [-5.77, -5.77, -3.4], [-9.616, -9.616, -3.4], [-1.923, -5.77, -3.4], [-1.923, -1.923, -3.4], [-5.77, -1.923, -3.4], [-5.77, -7.693, -2.04], [-5.77, -3.846, -2.04], [-9.616, -7.693, -2.04], [-1.923, -3.846, -2.04], [-1.923, 0.0, -2.04], [-5.77, 0.0, -2.04], [0.0, 0.0, -0.68], [-3.846, -7.693, -0.68], [-3.846, 0.0, -0.68], [-7.693, -7.693, -0.68], [-7.693, -3.846, -0.68], [-3.846, -3.846, -0.68], [-3.846, -9.616, 0.68], [-3.846, -5.77, 0.68], [-7.693, -9.616, 0.68], [-7.693, -5.77, 0.68], [-7.693, -1.923, 0.68], [-3.846, -1.923, 0.68], [-5.77, -1.923, 2.04], [-9.616, -9.616, 2.04], [-1.923, -1.923, 2.04], [-5.77, -9.616, 2.04], [-5.77, -5.77, 2.04], [-1.923, -5.77, 2.04], [-5.77, 0.0, 3.4], [-9.616, -7.693, 3.4], [-1.923, 0.0, 3.4], [-5.77, -7.693, 3.4], [-5.77, -3.846, 3.4], [-1.923, -3.846, 3.4], [-3.846, -3.846, 4.76], [-3.846, 0.0, 4.76], [-7.693, -3.846, 4.76], [0.0, 0.0, 4.76], [-3.846, -7.693, 4.76], [-7.693, -7.693, 4.76], [-3.827, -1.924, 6.116], [-7.678, -9.616, 6.152], [-7.721, -1.924, 6.044], [-3.859, -9.623, 6.152], [-3.834, -5.771, 6.15], [-7.703, -5.764, 6.151], [-5.825, -1.926, 7.353], [-1.869, -1.93, 7.464], [-5.766, -5.711, 7.507], [-9.614, -9.677, 7.509], [-9.615, -5.838, 7.566], [-5.768, -9.555, 7.571], [-5.832, -0.119, 8.806], [-5.83, -3.735, 8.808], [-5.747, -11.549, 8.869], [-1.898, -3.851, 8.872], [-5.721, -7.565, 8.932], [-9.569, -7.824, 8.933], [-3.856, -0.679, 9.999], [-3.852, -3.176, 10.0], [-7.691, -3.664, 10.276], [-7.693, -0.188, 10.276], [-7.62, -7.828, 10.321], [-3.774, -7.566, 10.325], [-4.59, -9.449, 11.469], [-8.432, -5.952, 11.48], [-8.2, -1.926, 11.738], [-4.47, -4.296, 12.004], [-8.318, -11.097, 11.998], [-3.471, -1.928, 12.195], [-6.888, -9.181, 12.202], [-3.041, -6.214, 12.205], [-6.843, -4.458, 12.463], [-10.69, -10.935, 12.461], [-5.682, -6.822, 13.146], [-9.53, -8.573, 13.15], [-5.963, -1.926, 13.322], [-1.82, -3.92, 13.315], [-5.668, -11.474, 13.312], [-6.966, -8.942, 15.025], [-3.122, -6.451, 15.029], [-3.259, -1.929, 15.147], [-6.956, -4.302, 15.201], [-10.805, -11.091, 15.199], [-9.54, -8.771, 16.021], [-5.699, -6.624, 16.022], [-1.889, -4.203, 16.086], [-5.793, -1.929, 16.126], [-5.741, -11.196, 16.083], [-4.478, -4.259, 17.008], [-0.666, -1.924, 17.026], [-8.331, -11.134, 17.002], [-4.452, -8.874, 16.975], [-8.3, -6.521, 16.985], [-9.531, -8.835, 18.814], [-5.687, -6.558, 18.812], [-1.855, -4.238, 18.85], [-5.747, -1.937, 18.864], [-5.727, -11.145, 18.847], [-8.332, -11.16, 19.748], [-4.433, -8.856, 19.736], [-8.264, -6.532, 19.767], [-4.451, -4.263, 19.753], [-0.666, -1.917, 19.792]]}, "structure_relaxed_in_r2scan": {"lattice_angstrom": [[-7.693, 0.0, 0.0], [-3.846, -11.539, 0.0], [2.327, 1.124, 34.744]], "species": ["In", "In", "In", "In", "In", "In", "In", "In", "In", "In", "Pt", "Pt", "Pt", "Pt", "Pt", "Si", "Si", "Si", "In", "Si", "Si", "Si", "Si", "Si", "Si", "Si", "Si", "Si", "Si", "Si", "Si", "Si", "Si", "Si", "Si", "Si", "Si", "Si", "Si", "Si", "Si", "Si", "Si", "Si", "Si", "Si", "Si", "Si", "Si", "Si", "Si", "Si", "Si", "Si", "Si", "Si", "Si", "Si", "Si", "Si", "Si", "Si", "Si", "Si", "Si", "Si", "Si", "Si", "Si", "Si", "Si", "Si", "Si", "Si", "Si", "Si", "Si", "Si", "Si", "Si", "Si", "Si", "Si", "Si", "Si", "Si", "Si", "Si", "Si", "Si", "Si", "Si", "Si", "Si", "Si", "Si", "Si", "Si", "Si", "Si", "Si", "Si", "Si", "Si", "Si", "Si", "Si", "Si", "Si", "Si", "Si", "Si", "Si", "Pt", "Si", "Si", "Pt", "Pt", "Pt", "Pt", "Pt", "In", "In", "In", "In", "In", "In", "In", "In", "In", "In", "Pt", "Pt", "Pt", "Pt", "Pt", "In", "In", "In", "In", "In", "In", "In", "In", "In", "In", "Pt", "Pt", "Pt", "Pt", "Pt"], "cartesian_positions_angstrom": [[-9.344, -9.988, -14.089], [-9.389, -5.309, -14.093], [-5.497, -7.682, -14.148], [-5.679, -2.994, -14.05], [-1.796, -0.83, -14.03], [-6.603, -5.366, -12.29], [-6.59, -10.075, -12.259], [-7.027, -0.497, -12.229], [-3.338, -3.261, -12.15], [-2.6, -7.604, -12.349], [-9.39, -9.924, -11.252], [-5.164, -7.68, -11.41], [-9.356, -5.252, -11.21], [-1.782, -1.117, -11.173], [-5.927, -2.838, -11.176], [-8.244, -3.118, -10.944], [-3.991, -9.543, -10.451], [-3.97, -5.83, -10.396], [-4.329, -0.752, -10.508], [-7.602, -8.839, -10.012], [-7.622, -6.473, -9.978], [-9.729, -9.607, -8.852], [-2.015, -5.743, -8.828], [-6.442, -2.056, -8.865], [-1.217, -1.857, -8.836], [-5.715, -9.61, -8.814], [-5.735, -5.728, -8.793], [-9.62, -7.685, -7.509], [-5.805, -0.063, -7.577], [-1.897, -3.769, -7.534], [-5.718, -11.543, -7.479], [-5.819, -3.819, -7.439], [-5.682, -7.681, -7.447], [-7.669, -7.69, -6.143], [-7.727, -3.863, -6.09], [-3.802, -7.691, -6.085], [-3.836, -3.81, -6.153], [-3.858, -0.034, -6.176], [0.03, 0.009, -6.105], [-7.693, -5.77, -4.76], [-7.693, -1.923, -4.76], [-3.846, -5.77, -4.76], [-3.846, -1.923, -4.76], [-7.693, -9.616, -4.76], [-3.846, -9.616, -4.76], [-5.77, -9.616, -3.4], [-5.77, -5.77, -3.4], [-9.616, -9.616, -3.4], [-1.923, -5.77, -3.4], [-1.923, -1.923, -3.4], [-5.77, -1.923, -3.4], [-5.77, -7.693, -2.04], [-5.77, -3.846, -2.04], [-9.616, -7.693, -2.04], [-1.923, -3.846, -2.04], [-1.923, 0.0, -2.04], [-5.77, 0.0, -2.04], [0.0, 0.0, -0.68], [-3.846, -7.693, -0.68], [-3.846, 0.0, -0.68], [-7.693, -7.693, -0.68], [-7.693, -3.846, -0.68], [-3.846, -3.846, -0.68], [-3.846, -9.616, 0.68], [-3.846, -5.77, 0.68], [-7.693, -9.616, 0.68], [-7.693, -5.77, 0.68], [-7.693, -1.923, 0.68], [-3.846, -1.923, 0.68], [-5.77, -1.923, 2.04], [-9.616, -9.616, 2.04], [-1.923, -1.923, 2.04], [-5.77, -9.616, 2.04], [-5.77, -5.77, 2.04], [-1.923, -5.77, 2.04], [-5.77, 0.0, 3.4], [-9.616, -7.693, 3.4], [-1.923, 0.0, 3.4], [-5.77, -7.693, 3.4], [-5.77, -3.846, 3.4], [-1.923, -3.846, 3.4], [-3.846, -3.846, 4.76], [-3.846, 0.0, 4.76], [-7.693, -3.846, 4.76], [0.0, 0.0, 4.76], [-3.846, -7.693, 4.76], [-7.693, -7.693, 4.76], [-3.822, -1.923, 6.112], [-7.671, -9.613, 6.153], [-7.724, -1.922, 6.042], [-3.854, -9.625, 6.149], [-3.822, -5.772, 6.152], [-7.699, -5.762, 6.151], [-5.822, -1.92, 7.341], [-1.875, -1.923, 7.466], [-5.759, -5.718, 7.503], [-9.61, -9.67, 7.505], [-9.6, -5.84, 7.571], [-5.755, -9.546, 7.568], [-5.828, -0.11, 8.799], [-5.818, -3.735, 8.79], [-5.742, -11.536, 8.87], [-1.888, -3.849, 8.872], [-5.692, -7.559, 8.94], [-9.547, -7.827, 8.943], [-3.851, -0.685, 9.988], [-3.846, -3.167, 9.987], [-7.67, -3.643, 10.254], [-7.685, -0.211, 10.262], [-7.592, -7.82, 10.327], [-3.746, -7.576, 10.347], [-4.6, -9.458, 11.456], [-8.419, -5.954, 11.477], [-8.202, -1.932, 11.738], [-4.475, -4.287, 11.995], [-8.342, -11.086, 11.99], [-3.5, -1.916, 12.193], [-6.888, -9.214, 12.204], [-3.028, -6.174, 12.216], [-6.841, -4.466, 12.442], [-10.71, -10.924, 12.457], [-5.664, -6.836, 13.113], [-9.517, -8.563, 13.124], [-5.988, -1.929, 13.328], [-1.8, -3.892, 13.308], [-5.664, -11.499, 13.321], [-6.977, -8.924, 15.026], [-3.133, -6.471, 15.022], [-3.26, -1.926, 15.143], [-6.962, -4.292, 15.183], [-10.82, -11.088, 15.186], [-9.558, -8.766, 15.981], [-5.696, -6.618, 15.969], [-1.9, -4.205, 16.044], [-5.794, -1.91, 16.116], [-5.766, -11.193, 16.063], [-4.496, -4.256, 16.943], [-0.685, -1.925, 16.993], [-8.355, -11.129, 16.98], [-4.48, -8.891, 16.933], [-8.302, -6.516, 16.904], [-9.559, -8.834, 18.789], [-5.697, -6.573, 18.773], [-1.897, -4.251, 18.826], [-5.804, -1.929, 18.858], [-5.786, -11.154, 18.842], [-8.404, -11.127, 19.764], [-4.448, -8.877, 19.707], [-8.279, -6.548, 19.667], [-4.5, -4.239, 19.707], [-0.746, -1.954, 19.793]]}}, {"contact_face": "(110)", "contact_strains_percent": [4.0, -1.9], "area_angstrom2": 88.8, "formula": "In35Pt19Si109", "electron_barrier_eV": 0.75, "hole_barrier_eV": 0.37, "interface_energy_J_per_m2": 0.64, "k_mesh": [4, 2, 1], "largest_force_eV_per_angstrom": 0.117, "relaxation_settled": true, "thickest_mixed_layer_angstrom": 1.9, "contact_atoms": 54, "contact_atoms_over_3.6_angstrom_from_the_semiconductors": 33, "structure_from_the_learned_potential": {"lattice_angstrom": [[7.693, 0.0, 0.0], [0.0, 11.539, 0.0], [0.06, -1.932, 38.544]], "species": ["Pt", "Pt", "In", "In", "Pt", "In", "In", "In", "In", "In", "In", "Pt", "Pt", "In", "In", "Pt", "In", "In", "Si", "Si", "Si", "Si", "Si", "Si", "Si", "Si", "Si", "Si", "Si", "Si", "Si", "Si", "Si", "Si", "Si", "Si", "Si", "Si", "Si", "Si", "Si", "Si", "Si", "Si", "Si", "Si", "Si", "Si", "Si", "Si", "Si", "Si", "Si", "Si", "Si", "Si", "Si", "Si", "Si", "Si", "Si", "Si", "Si", "Si", "Si", "Si", "Si", "Si", "Si", "Si", "Si", "Si", "Si", "Si", "Si", "Si", "Si", "Si", "Si", "Si", "Si", "Si", "Si", "Si", "Si", "Si", "Si", "Si", "Si", "Si", "Si", "Si", "Si", "Si", "Si", "Si", "Si", "Si", "Si", "Si", "Si", "Si", "Si", "Si", "Si", "Si", "Si", "Si", "Si", "Si", "Si", "Si", "Si", "Si", "Si", "Si", "Si", "Si", "Si", "Si", "Si", "Si", "Si", "Si", "Si", "Si", "Pt", "Pt", "In", "In", "Pt", "In", "Pt", "In", "In", "Si", "Pt", "In", "In", "In", "In", "Pt", "In", "Pt", "In", "In", "In", "In", "In", "In", "In", "Pt", "Pt", "Pt", "In", "In", "In", "In", "In", "In", "Pt", "Pt", "Pt"], "cartesian_positions_angstrom": [[7.062, 0.038, -15.98], [4.497, 3.834, -15.99], [7.087, 2.82, -15.936], [4.471, 1.054, -15.93], [1.931, 7.698, -15.917], [4.498, 6.766, -15.922], [7.063, 8.642, -15.92], [1.942, 10.578, -15.884], [1.922, 4.825, -15.882], [5.731, 4.934, -13.845], [5.823, 10.474, -13.845], [0.56, 3.849, -13.674], [3.3, 11.549, -13.673], [3.091, 8.755, -13.621], [0.774, 6.645, -13.618], [5.783, 7.704, -13.586], [0.697, 0.988, -13.598], [3.169, 2.878, -13.609], [4.396, 0.045, -11.547], [7.151, 3.811, -11.55], [7.039, 7.693, -11.49], [4.503, 7.705, -11.494], [4.603, 3.846, -11.465], [6.945, 11.551, -11.462], [3.938, 5.768, -10.26], [7.608, 9.63, -10.257], [7.554, 5.748, -10.23], [3.992, 9.648, -10.227], [7.557, 1.92, -10.193], [3.99, 1.94, -10.194], [1.91, 5.772, -8.997], [1.928, 1.926, -8.989], [1.944, 9.623, -8.996], [5.744, 5.772, -8.741], [5.802, 9.624, -8.739], [5.772, 1.929, -8.686], [1.925, 7.697, -7.58], [1.938, 0.002, -7.574], [1.914, 3.852, -7.576], [5.772, 7.697, -7.416], [5.756, 3.864, -7.393], [5.787, 11.532, -7.392], [3.824, -0.003, -6.123], [3.802, 3.848, -6.12], [3.817, 7.695, -6.13], [0.048, 0.0, -6.12], [0.026, 3.851, -6.124], [0.033, 7.692, -6.129], [3.846, 1.923, -4.76], [3.846, 5.77, -4.76], [3.846, 9.616, -4.76], [0.0, 1.923, -4.76], [0.0, 5.77, -4.76], [0.0, 9.616, -4.76], [5.77, 9.616, -3.4], [5.77, 1.923, -3.4], [5.77, 5.77, -3.4], [1.923, 9.616, -3.4], [1.923, 1.923, -3.4], [1.923, 5.77, -3.4], [5.77, 11.539, -2.04], [5.77, 3.846, -2.04], [5.77, 7.693, -2.04], [1.923, 11.539, -2.04], [1.923, 3.846, -2.04], [1.923, 7.693, -2.04], [0.0, 7.693, -0.68], [0.0, 0.0, -0.68], [0.0, 3.846, -0.68], [3.846, 7.693, -0.68], [3.846, 0.0, -0.68], [3.846, 3.846, -0.68], [0.0, 9.616, 0.68], [0.0, 1.923, 0.68], [0.0, 5.77, 0.68], [3.846, 9.616, 0.68], [3.846, 1.923, 0.68], [3.846, 5.77, 0.68], [1.923, 5.77, 2.04], [1.923, 9.616, 2.04], [1.923, 1.923, 2.04], [5.77, 5.77, 2.04], [5.77, 9.616, 2.04], [5.77, 1.923, 2.04], [1.923, 7.693, 3.4], [1.923, 11.539, 3.4], [1.923, 3.846, 3.4], [5.77, 7.693, 3.4], [5.77, 11.539, 3.4], [5.77, 3.846, 3.4], [3.846, 3.846, 4.76], [3.846, 7.693, 4.76], [3.846, 0.0, 4.76], [0.0, 3.846, 4.76], [0.0, 7.693, 4.76], [0.0, 0.0, 4.76], [3.874, 5.767, 6.128], [3.882, 9.613, 6.119], [3.855, 1.927, 6.121], [7.667, 5.774, 6.133], [7.686, 9.608, 6.129], [7.642, 1.925, 6.119], [1.897, 1.943, 7.404], [1.929, 5.758, 7.429], [1.948, 9.561, 7.433], [5.779, 9.638, 7.542], [5.744, 1.921, 7.558], [5.767, 5.758, 7.569], [1.922, 11.532, 8.675], [1.871, 3.851, 8.771], [1.984, 7.639, 8.811], [5.799, 7.713, 8.932], [5.722, 3.827, 8.975], [5.766, 0.003, 8.975], [0.134, 0.004, 10.171], [3.706, 0.013, 10.176], [3.692, 3.851, 10.237], [0.098, 7.715, 10.238], [0.037, 3.818, 10.257], [3.854, 7.744, 10.333], [3.075, 9.669, 11.454], [0.735, 1.897, 11.453], [0.551, 9.657, 11.516], [3.296, 1.896, 11.531], [0.216, 5.767, 11.594], [3.393, 5.771, 11.616], [5.697, 6.646, 11.912], [1.748, 5.818, 13.396], [4.568, 10.592, 13.565], [7.022, 0.9, 13.577], [7.101, 9.364, 13.614], [4.758, 4.678, 13.665], [4.42, 1.911, 13.647], [1.914, 3.051, 13.78], [2.009, 8.518, 13.8], [7.081, 6.886, 13.859], [5.933, 5.877, 15.8], [0.624, 10.622, 15.812], [3.272, 6.678, 15.815], [5.836, 2.879, 15.85], [0.726, 4.812, 15.881], [0.704, 1.882, 15.923], [3.268, 0.874, 15.895], [3.223, 9.645, 15.938], [5.78, 8.667, 15.906], [7.132, 6.796, 18.116], [1.998, 2.955, 18.117], [4.552, 10.632, 18.142], [2.002, 8.576, 18.126], [4.619, 4.783, 18.047], [7.126, 0.904, 18.141], [2.019, 5.764, 18.144], [4.56, 1.937, 18.13], [7.132, 9.62, 18.144], [3.262, 6.777, 20.384], [5.83, 2.971, 20.362], [0.726, 10.632, 20.358], [5.853, 8.582, 20.374], [0.74, 4.76, 20.379], [3.272, 0.915, 20.348], [5.844, 5.769, 20.333], [0.706, 1.943, 20.361], [3.286, 9.597, 20.368]]}, "structure_relaxed_in_r2scan": {"lattice_angstrom": [[7.693, 0.0, 0.0], [0.0, 11.539, 0.0], [0.057, -1.931, 38.538]], "species": ["Pt", "Pt", "In", "In", "Pt", "In", "In", "In", "In", "In", "In", "Pt", "Pt", "In", "In", "Pt", "In", "In", "Si", "Si", "Si", "Si", "Si", "Si", "Si", "Si", "Si", "Si", "Si", "Si", "Si", "Si", "Si", "Si", "Si", "Si", "Si", "Si", "Si", "Si", "Si", "Si", "Si", "Si", "Si", "Si", "Si", "Si", "Si", "Si", "Si", "Si", "Si", "Si", "Si", "Si", "Si", "Si", "Si", "Si", "Si", "Si", "Si", "Si", "Si", "Si", "Si", "Si", "Si", "Si", "Si", "Si", "Si", "Si", "Si", "Si", "Si", "Si", "Si", "Si", "Si", "Si", "Si", "Si", "Si", "Si", "Si", "Si", "Si", "Si", "Si", "Si", "Si", "Si", "Si", "Si", "Si", "Si", "Si", "Si", "Si", "Si", "Si", "Si", "Si", "Si", "Si", "Si", "Si", "Si", "Si", "Si", "Si", "Si", "Si", "Si", "Si", "Si", "Si", "Si", "Si", "Si", "Si", "Si", "Si", "Si", "Pt", "Pt", "In", "In", "Pt", "In", "Pt", "In", "In", "Si", "Pt", "In", "In", "In", "In", "Pt", "In", "Pt", "In", "In", "In", "In", "In", "In", "In", "Pt", "Pt", "Pt", "In", "In", "In", "In", "In", "In", "Pt", "Pt", "Pt"], "cartesian_positions_angstrom": [[7.076, 0.03, -15.966], [4.488, 3.825, -15.97], [7.079, 2.813, -15.916], [4.48, 1.046, -15.914], [1.926, 7.699, -15.907], [4.492, 6.743, -15.939], [7.06, 8.655, -15.939], [1.945, 10.566, -15.879], [1.922, 4.833, -15.875], [5.731, 4.938, -13.849], [5.818, 10.464, -13.849], [0.566, 3.838, -13.647], [3.292, 11.561, -13.653], [3.116, 8.746, -13.635], [0.743, 6.65, -13.629], [5.775, 7.701, -13.597], [0.688, 0.983, -13.626], [3.171, 2.879, -13.634], [4.422, 0.038, -11.54], [7.113, 3.82, -11.542], [7.01, 7.695, -11.468], [4.527, 7.704, -11.469], [4.591, 3.844, -11.466], [6.945, 11.555, -11.465], [3.928, 5.764, -10.262], [7.61, 9.634, -10.262], [7.539, 5.749, -10.22], [3.999, 9.648, -10.219], [7.544, 1.922, -10.188], [3.993, 1.935, -10.188], [1.899, 5.77, -8.995], [1.922, 1.927, -8.988], [1.946, 9.622, -8.994], [5.73, 5.766, -8.737], [5.808, 9.627, -8.736], [5.768, 1.928, -8.675], [1.924, 7.695, -7.588], [1.937, 0.002, -7.58], [1.909, 3.851, -7.58], [5.77, 7.696, -7.419], [5.748, 3.864, -7.385], [5.79, 11.529, -7.385], [3.821, -0.002, -6.123], [3.792, 3.846, -6.118], [3.813, 7.696, -6.132], [0.053, 0.001, -6.119], [0.025, 3.85, -6.124], [0.033, 7.691, -6.132], [3.846, 1.923, -4.76], [3.846, 5.77, -4.76], [3.846, 9.616, -4.76], [0.0, 1.923, -4.76], [0.0, 5.77, -4.76], [0.0, 9.616, -4.76], [5.77, 9.616, -3.4], [5.77, 1.923, -3.4], [5.77, 5.77, -3.4], [1.923, 9.616, -3.4], [1.923, 1.923, -3.4], [1.923, 5.77, -3.4], [5.77, 11.539, -2.04], [5.77, 3.846, -2.04], [5.77, 7.693, -2.04], [1.923, 11.539, -2.04], [1.923, 3.846, -2.04], [1.923, 7.693, -2.04], [0.0, 7.693, -0.68], [0.0, 0.0, -0.68], [0.0, 3.846, -0.68], [3.846, 7.693, -0.68], [3.846, 0.0, -0.68], [3.846, 3.846, -0.68], [0.0, 9.616, 0.68], [0.0, 1.923, 0.68], [0.0, 5.77, 0.68], [3.846, 9.616, 0.68], [3.846, 1.923, 0.68], [3.846, 5.77, 0.68], [1.923, 5.77, 2.04], [1.923, 9.616, 2.04], [1.923, 1.923, 2.04], [5.77, 5.77, 2.04], [5.77, 9.616, 2.04], [5.77, 1.923, 2.04], [1.923, 7.693, 3.4], [1.923, 11.539, 3.4], [1.923, 3.846, 3.4], [5.77, 7.693, 3.4], [5.77, 11.539, 3.4], [5.77, 3.846, 3.4], [3.846, 3.846, 4.76], [3.846, 7.693, 4.76], [3.846, 0.0, 4.76], [0.0, 3.846, 4.76], [0.0, 7.693, 4.76], [0.0, 0.0, 4.76], [3.884, 5.766, 6.127], [3.892, 9.616, 6.111], [3.854, 1.928, 6.125], [7.665, 5.775, 6.133], [7.694, 9.609, 6.124], [7.64, 1.926, 6.12], [1.891, 1.943, 7.409], [1.934, 5.756, 7.418], [1.962, 9.563, 7.421], [5.79, 9.648, 7.53], [5.745, 1.929, 7.561], [5.771, 5.772, 7.58], [1.925, 11.526, 8.67], [1.861, 3.858, 8.771], [2.011, 7.637, 8.792], [5.818, 7.742, 8.919], [5.718, 3.838, 8.974], [5.777, 0.008, 8.967], [0.149, -0.008, 10.178], [3.71, 0.007, 10.165], [3.685, 3.842, 10.23], [0.134, 7.716, 10.205], [0.024, 3.826, 10.264], [3.877, 7.723, 10.315], [3.114, 9.65, 11.448], [0.733, 1.9, 11.45], [0.587, 9.63, 11.518], [3.27, 1.892, 11.524], [0.148, 5.796, 11.588], [3.369, 5.748, 11.604], [5.637, 6.629, 12.054], [1.723, 5.818, 13.38], [4.583, 10.58, 13.591], [7.032, 0.902, 13.607], [7.132, 9.386, 13.628], [4.715, 4.639, 13.7], [4.426, 1.891, 13.628], [1.909, 3.049, 13.774], [2.026, 8.508, 13.797], [7.112, 6.904, 13.924], [5.934, 5.872, 15.818], [0.647, 10.63, 15.838], [3.288, 6.685, 15.842], [5.838, 2.883, 15.857], [0.72, 4.808, 15.877], [0.692, 1.895, 15.902], [3.26, 0.874, 15.894], [3.238, 9.641, 15.915], [5.776, 8.667, 15.908], [7.13, 6.809, 18.13], [1.98, 2.942, 18.118], [4.544, 10.634, 18.151], [2.006, 8.596, 18.12], [4.602, 4.766, 18.058], [7.122, 0.912, 18.149], [2.006, 5.767, 18.132], [4.552, 1.932, 18.111], [7.12, 9.635, 18.131], [3.251, 6.784, 20.39], [5.813, 2.953, 20.364], [0.722, 10.632, 20.356], [5.855, 8.595, 20.372], [0.739, 4.748, 20.385], [3.276, 0.914, 20.345], [5.836, 5.767, 20.323], [0.704, 1.927, 20.38], [3.28, 9.608, 20.382]]}}], "notes_on_the_results": {"notes": ["the chemical potentials given are in the middle of the range that the two crystals allow; the search could add or remove atoms at those, as if from a reservoir, and the interface energy includes what that gained; had the two crystals been their only source, with pure elements left over, the same cells would give about 0.9 J/m², or less if those elements reacted in turn", "in 1 of its 2 cells the two crystals have mixed, so the interface isn't abrupt: the barrier there is that of the mixed layer found, and not of the contact's own crystal and face, and the interface energy includes the heat of that reaction, as far as this thin cell and short search let it go"]}, "run_times": ["structure search with the learned potential PET-MAD, 3 runs (142 to 163 atoms): 542 to 646 s each on 16 vCPUs (AMD EPYC).", "r²SCAN relaxation in our DFT code, 2 runs (151 to 163 atoms): 111 to 131 s each on 16 vCPUs (AMD EPYC).", "r²SCAN single point in our DFT code (151 atoms): 366 s on 16 vCPUs (AMD EPYC).", "r²SCAN single point in our DFT code (163 atoms): 85 s on 16 vCPUs (AMD EPYC)."]}